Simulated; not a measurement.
{"formula": "Sc3Fe7B2", "space_group": "R-3m", "property": "magnetocrystalline anisotropy and orbital moments", "method": {"name": "r²SCAN with spin–orbit coupling, in the projected form, by second variation, summed by tetrahedra, without the spins' canting", "program": "dft", "known_error": "On 20 ferromagnetic metals in our tests, given their measured structures and orders, it had the measured easy direction for 16 and the anisotropy constant within a factor of two for 10, but another order can reverse its sign. r²SCAN has no unique form for spins that can tilt. On 60 random magnets with small cells, in the DFT code but with smearing, older PAW data and coarser k-meshes, the spin–orbit part in its multicollinear form, which we trust less, differed from the projected form's by a median of 21%, and had the other sign for 6."}, "notes": ["The anisotropy field is 2K/M, the magnetic hardness is √(K/μ₀M²), and the bound on the energy product is for a coercivity as large as that field.", "The anisotropy is for 0 K, and includes the dipolar energy. We haven't tested the orbital moments against measurements.", "An element's sites are numbered as they come in the structure.", "The remaining notes are on the crystal's structure and ground state.", "r²SCAN puts the magnetic metals Cr, Fe and Co too low in energy beside many of their compounds, so one that has been made can seem unstable, most of all where that element is among its competing phases.", "r²SCAN can give a metal moments that are too large, or that the real one lacks, and can choose the wrong order."], "values": {"anisotropy_constant_MJ_per_m3": 0.54, "anisotropy_energy_meV_per_magnetic_atom": 0.074, "easy_axis": "c", "direction_is_clear_of_the_k_point_error": true, "anisotropy_field_T": 1.4, "magnetic_hardness_parameter": 0.85, "bound_on_the_energy_product_kJ_per_m3": 185, "spin_magnetisation_T": 0.97, "orbital_moments_μB": {"spins along c": {"Sc1": -0.001, "Sc2": -0.002, "Fe1": 0.034, "Fe2": 0.048, "B": -0.001}, "spins along a": {"Sc1": -0.01, "Sc2": -0.006, "Fe1": 0.048, "Fe2": 0.041, "B": -0.002}}}, "structure": {"cell": {"a": 4.986, "c": 21.235}, "sites": [["Sc", "3a", 0, 0, 0], ["Sc", "6c", 0, 0, 0.143], ["Fe", "3b", 0, 0, 0.5], ["Fe", "18h", 0.1666, 0.8334, 0.2622], ["B", "6c", 0, 0, 0.3326]], "relaxed_in": "r²SCAN", "starting_structure": "a calculated one from the Alexandria database"}, "ground_state": {"method": "r²SCAN", "program": "dft", "energy_above_hull_meV_per_atom": 49, "magnetic_order": "ferrimagnetic"}, "notes_on_the_results": {"notes": ["Spin–orbit coupling is added to the collinear state by second variation. In r²SCAN the spin moments within atomic spheres are Sc1 −0.46, Sc2 −0.56, Fe1 2.62, Fe2 2.21, B −0.18 μB. The magnetic atoms are taken to be those of Fe1 and Fe2.", "The easy axis is c. Spins at right angles to it, along a, cost 0.074 meV per magnetic atom more, so K = 0.54 MJ/m³, to within about 0.03 from the k-points and how they are summed.", "In meV per magnetic atom, the energy along a less that along c is made of +0.069 from spin–orbit coupling in second variation with smearing, +0.007 from removing the smearing and −0.002 from the dipolar fields between the atoms (without a sample's shape). Half the change in each element's spin–orbit energy is Sc −0.001, Fe +0.068, B +0.000. That splits what two elements cause together equally between them, and would add up to the first part if second order were exact.", "Orbital moments are means over a site's atoms, projected on orthogonalised (Löwdin) atomic orbitals, in second variation, and positive where parallel to the atom's spin.", "The dipolar part is summed over the spin density of the run without spin–orbit coupling. It leaves out each atom's field on itself, taking an atom to be all the points that lie nearest to it. With touching spheres as the atoms, it would be +0.000 meV per magnetic atom, in place of −0.002.", "In its projected form, r²SCAN sees the spin density only along the direction that is being tested, so a tilt of the spins away from that direction has no exchange field. Symmetry lets the spins cant when they lie along some of these directions. The projected form leaves out the energy of that canting, which can exceed the whole anisotropy, and reverse its sign.", "The finest k-mesh has 2,048 points. The directions' energies are summed on it by tetrahedra, which have no smearing but converge more slowly with the k-mesh. The density, the spin and orbital moments and the elements' shares have a Gaussian smearing of 0.1 eV. The PAW data and the cutoff, of 561 eV, are the defaults of the DFT code."]}, "run_times": {"this_property": ["r²SCAN single point (12 atoms, 256 k-points, spin-polarised): 23 s on 4 vCPUs (Intel Xeon).", "NumPy and SciPy, dipolar sum over the spin density: 7 s on 4 vCPUs (Intel Xeon).", "r²SCAN single point with force-theorem magnetic anisotropy, continued from the converged state (12 atoms, 256 k-points, 2,048-point k-mesh for the non-self-consistent bands, spin-polarised): 3.7 min on 4 vCPUs (Intel Xeon).", "Together these used 17 vCPU-minutes."]}}